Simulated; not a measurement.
{"formula": "NaBeSb", "space_group": "P6_3/mmc", "property": "band gap under pressure", "method": {"name": "r²SCAN, from cells of slightly less and more volume with the shape and atoms relaxed, at 0 K", "program": "our DFT code", "known_error": "In our tests of r²SCAN on nine mostly stiff crystals without moments, the gap's dE/d ln V was on average 1.0 eV from the measured one and its dE/dP 7 meV per GPa, though a soft crystal's error per GPa can be many times that."}, "notes": ["The slopes leave out spin–orbit coupling, which can change them.", "The remaining notes are on the crystal's structure and ground state.", "The gap in r²SCAN is typically 20 to 30% too narrow, by our tests.", "With spin–orbit coupling a gap in r²SCAN is usually too narrow, so it needn't be nearer the real one than the gap without."], "caution": "Some of these results are doubtful; see the notes after them.", "structure": {"cell": {"a": 4.153, "c": 9.283}, "sites": [["Na", "2a", 0, 0, 0], ["Be", "2c", "1/3", "2/3", 0.25], ["Sb", "2d", "1/3", "2/3", 0.75]], "relaxed_in": "r²SCAN", "starting_structure": "a measured one from the Crystallography Open Database"}, "values": {"gap_slope_with_pressure_meV_per_GPa": 1.7, "gap_slope_with_log_volume_eV": -0.05, "least_direct_gap_slope_with_log_volume_eV": -0.1, "hydrostatic_bulk_modulus_GPa": 30.5}, "ground_state": {"method": "r²SCAN", "program": "our DFT code", "energy_above_hull_meV_per_atom": 3, "band_gap_eV": 1.21, "band_gap_with_spin_orbit_eV": 1.02, "magnetic_order": "none"}, "notes_on_the_results": {"notes": ["With 2% less and more volume (steps of 0.02 in ln V), and the shape and atoms relaxed, the pressure changes by +0.63 and −0.59 GPa, which is a bulk modulus of 30.5 GPa. Each 1% of volume changes a by 0.16% and c by 0.68%.", "The r²SCAN gap changes by +1 meV when squeezed and by −1 meV when stretched, so dE/d ln V is −0.05 eV and dE/dP is 1.7 meV per GPa.", "The least direct gap changes by +2 meV when squeezed and by −2 meV when stretched, so its dE/d ln V is −0.10 eV and its dE/dP is 3.4 meV per GPa.", "A slope of under 1 eV in the volume is within the method's error, so even its sign is unsure.", "The remaining notes are on the crystal's structure and ground state.", "Only estimates put some other structures of this formula higher, so one may still be lower. They rest partly on a stored DFT result in VASP's r²SCAN+D3, shifted by a fit to the scale of our DFT code's r²SCAN, and partly on a structure that a learned potential relaxed, and DFT didn't."]}, "run_times": {"this_property": ["Our DFT code, r²SCAN relaxation in a fixed cell, 5 runs (6 atoms, 324 k-points, 1 step): 8 to 9 s each on 4 vCPUs (AMD EPYC), summing to 41 s.", "Our DFT code, r²SCAN single point with band energies, 3 runs (6 atoms, 108 k-points): from 6 s (bands at 42 k-points) to 6 s (bands at 43 k-points) on 4 vCPUs (AMD EPYC), summing to 18 s.", "Together these used 3.9 vCPU-minutes."]}}